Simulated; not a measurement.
{"formula": "BaSrCdSbP", "space_group": "Cmc2_1", "property": "effective masses", "method": {"name": "r²SCAN+rVV10 without spin–orbit coupling or phonons, as the bare bands' conductivity masses, averaged over each edge's carriers at 300 K", "program": "The DFT code and BoltzTraP2 26.3.1", "known_error": "In our tests against HSE06 with spin–orbit coupling, r²SCAN's mean masses were 8% off for the electrons of 12 semiconductors and 13% off for the holes of nine, which were mostly too light."}, "notes": ["A carrier's mass is the harmonic mean over directions.", "The distance to the next band is the least at one k-point, among the states within 0.1 eV of the edge.", "Spin–orbit coupling on its heavy atoms can change the masses markedly.", "The remaining notes are on the crystal's structure and ground state.", "Without spin–orbit coupling, a narrow gap in r²SCAN+rVV10 of a compound of Sb, Te, Hg or Tl can be too wide as well as too narrow."], "structure": {"cell": {"a": 4.592, "b": 17.256, "c": 7.998}, "sites": [["Ba", "4a", 0, 0.2209, 0], ["Sr", "4a", 0, 0.034, 0.3765], ["Cd", "4a", 0, 0.4073, 0.2124], ["Sb", "4a", 0, 0.4291, 0.5847], ["P", "4a", 0, 0.1621, 0.6253]], "relaxed_in": "r²SCAN+rVV10", "starting_structure": "a calculated one from the Open Quantum Materials Database"}, "values": {"electron_mass_mₑ": 0.24, "electron_masses_by_direction_mₑ": {"along c": 0.2, "along a": 0.26, "along b": 0.26}, "electron_density_of_states_mass_mₑ": 0.22, "effective_density_of_conduction_states_at_300_K_per_cm3": 2.6e+18, "conduction_bottom_at": "Γ", "distance_to_the_next_conduction_band_eV": 0.44, "hole_mass_mₑ": 0.44, "hole_masses_by_direction_mₑ": {"along a": 0.19, "along b": 1.0, "along c": 1.5}, "hole_density_of_states_mass_mₑ": 0.62, "effective_density_of_valence_states_at_300_K_per_cm3": 1.2e+19, "valence_top_at": "Γ", "distance_to_the_next_valence_band_eV": 0.22}, "ground_state": {"method": "r²SCAN+rVV10", "program": "dft", "energy_above_hull_meV_per_atom": 6, "magnetic_order": "none"}, "run_times": {"this_property": ["r²SCAN+rVV10 single point with band energies, 6 runs (10 atoms, 80 k-points): from 10 s (bands at 40 k-points) to 66 s (bands at 320 k-points) on 16 vCPUs (Intel Xeon), summing to 3.4 min.", "BoltzTraP2, band interpolation and Boltzmann transport (10 atoms, 5 bands, 496 irreducible k-points): 12 s on 4 vCPUs (Intel Xeon).", "Together these used 55 vCPU-minutes."]}}